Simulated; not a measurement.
{"formula": "CoNSe", "space_group": "C2/m", "property": "relaxed structure and formation energy", "method": {"name": "r²SCAN+rVV10", "program": "dft", "known_error": "On layered crystals in our tests, it missed measured formation enthalpies by 0.08 eV per atom and volumes by 1.9% on average. Its competing phases and elements may have used any of our builds. Put on one zero, their energies agreed within 0.13 meV per atom in nine of ten, but about one magnetic run in fifty ended in another state."}, "notes": ["The hull is built from a list of measured and predicted phases of these elements, in the same method. Most of those were relaxed by a learned potential and then loosely by DFT, which in a few left the potential's cell as it was.", "In our tests the cohesive energies of 22 transition metals missed by 0.4 eV per atom on average, and a compound carries its elements' errors in proportion.", "The states at the Fermi level are averaged over about 0.1 eV.", "Our list of phases has no other structure of this formula, so none was compared.", "r²SCAN+rVV10 can give a metal moments that are too large, or that the real one lacks, and can choose the wrong order.", "r²SCAN puts the magnetic metals Cr, Fe and Co too low in energy beside many of their compounds, so this crystal's energy above the hull may be too high."], "caution": "Some of these results are doubtful; see the notes after them.", "structure": {"cell": {"a": 5.39, "b": 5.195, "c": 8.687, "beta": 104.33}, "sites": [["Co", "4g", 0, 0.257, 0], ["N", "4i", 0.0994, 0, 0.5353], ["Se", "4i", 0.3053, 0, 0.1705]], "relaxed_in": "r²SCAN+rVV10", "before_relaxation": {"source": "a calculated one from the Alexandria database", "space_group": "C2/m", "cell": {"a": 5.299, "b": 5.297, "c": 9.951, "beta": 99.66}, "sites": [["Co", "4g", 0, 0.2501, 0], ["N", "4i", 0.0716, 0, 0.5478], ["Se", "4i", 0.2933, 0, 0.1376]]}}, "values": {"formation_energy_eV_per_atom": -0.12, "energy_above_hull_meV_per_atom": 97, "cohesive_energy_eV_per_atom": 4.28, "band_gap_eV": 0.0, "states_at_fermi_level_per_eV_per_atom": 0.42, "unenhanced_sommerfeld_coefficient_mJ_per_K2_per_mol_of_atoms": 1.0, "density_g_per_cm3": 4.28, "volume_Å3_per_atom": 19.64, "magnetic_order": "antiferromagnetic", "kind_of_order_is_decided_in_this_method": true, "net_moment_μB_per_formula_unit": 0.0, "dimensions_of_bonding": 2, "is_polar": false, "nearest_neighbours_Å": {"N–N": 1.09, "Co–Se": 2.34}, "neighbours": {"Co": "4 Se (2 at 2.34 and 2 at 2.38 Å) and 4 Co (1 at 2.52, 1 at 2.67 and 2 at 2.70 Å) [CoSe₄ tetrahedron, angles 105 to 116°]", "N": "1 N at 1.09 Å", "Se": "4 Co (2 at 2.34 and 2 at 2.38 Å)"}, "lowest_mixture_of_other_formulas": [{"formula": "Co3Se4", "space_group": "Fd-3m", "share_of_atoms": 0.583, "formation_energy_eV_per_atom": -0.346, "structure_is_from": "the Materials Project"}, {"formula": "N2", "space_group": "P4_2/mnm", "share_of_atoms": 0.333, "formation_energy_eV_per_atom": -0.047, "structure_is_from": "the Materials Project"}, {"formula": "Co", "share_of_atoms": 0.083}], "energy_above_that_mixture_meV_per_atom": 97}, "notes_on_the_results": {"notes": ["DFT reaches this structure both by itself and after a learned potential has taken the relaxation's first steps. No distortion of lower symmetry was looked for, except any that an order of spins or orbitals brings, so the crystal may be unstable against one.", "Through its 4 Se, Co shares edges with 4 Co, and corners with 4 Co (Co–Se–Co 105°). That count leaves out N.", "The strongest bonds, judged by their lengths, form layers and separate N₂ groups, and the shortest contact between those is N–N at 3.20 Å. That joins two of one kind of part, and not parts of different kinds.", "The formation energy is relative to ferromagnetic fcc Co (lower in r²SCAN+rVV10 than its usual form), N₂ molecules and trigonal Se.", "A non-collinear magnetic order, of which none was calculated, is likely to be lower.", "In its magnetic order, a distortion shifts atoms by up to 0.01 Å, which is averaged out in the structure that is given."]}, "run_times": {"relaxation_and_ground_state": ["The learned potential PET-OMat, first guess at the structure, which DFT may not use (6 atoms): 7 s on 4 vCPUs (AMD EPYC).", "r²SCAN+rVV10 single point, 3 runs (6 atoms): from 9 s (384 k-points, light settings) to 12 s (75 k-points, spin-polarised) on 4 vCPUs (AMD EPYC), summing to 32 s.", "r²SCAN+rVV10 single point, 36 runs (spin-polarised): from 7 s (6 atoms, 384 k-points, light settings) to 24 s (24 atoms, 120 k-points, light settings) on 16 vCPUs, summing to 8.1 min.", "r²SCAN+rVV10 relaxation, 26 runs (spin-polarised): from 10 s (6 atoms, 135 k-points, 4 steps) to 1.7 min (24 atoms, 192 k-points, 4 steps) on 16 vCPUs, summing to 20 min.", "r²SCAN+rVV10 single point, 2 runs (spin-polarised, light settings): 35 s (6 atoms, 384 k-points) and 14 min (24 atoms, 96 k-points) on 16 vCPUs (AMD EPYC).", "r²SCAN+rVV10 relaxation (24 atoms, 84 k-points, spin-polarised, 27 steps): 45 min on 16 vCPUs (AMD EPYC).", "r²SCAN+rVV10 single point with band energies (24 atoms, 240 k-points, bands at 174 k-points, spin-polarised): 1.9 min on 16 vCPUs (AMD EPYC).", "Together these used 24 vCPU-hours."]}}